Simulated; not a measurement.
{"formula": "Zr4NiZn3", "space_group": "P4/mmm", "property": "electric field gradients and quadrupole couplings", "method": {"name": "r²SCAN", "program": "our DFT code", "known_error": "In our tests on 74 crystals, none a known magnet or with a U, 83 quadrupole couplings lay typically 10% from the measured ones, but small ones can be far off, and in four salts with nearly degenerate d orbitals Fe's Mössbauer splittings were mostly 1.6 to 3 times too large."}, "notes": ["The gradients are for atoms at rest. Vzz is the tensor's principal value of largest size. A coupling is the size of eQVzz/h, for the isotope's tabulated quadrupole moment Q (Stone, IAEA, INDC(NDS)-0833, 2021). A site's number counts its element's sites in the structure's order.", "The gradient at Ni is less sure than the known error says. In our repeats of gradients over 0.3 × 10²¹ V/m² that passed our other checks, our DFT code's and VASP's sizes differed by over a quarter at 17 of 48 sites of Ni and 12 of 44 of Ir, against 4% of all others.", "The gradients are those of the magnetic state, whose order, uneven filling of the orbitals or slight distortion can give a site a gradient or an asymmetry that the structure's symmetry forbids. Where it makes a site's atoms differ, the largest is given. An NQR line leaves out the hyperfine field of that order, which would split it.", "The remaining notes are on the crystal's structure and ground state.", "r²SCAN can give a metal moments that are too large, or that the real one lacks, and can choose the wrong order."], "caution": "Some of these results are doubtful; see the notes after them.", "structure": {"cell": {"a": 3.287, "c": 13.235}, "sites": [["Zr", "2g", 0, 0, 0.1172], ["Zr", "2g", 0, 0, 0.3724], ["Ni", "1c", 0.5, 0.5, 0], ["Zn", "1d", 0.5, 0.5, 0.5], ["Zn", "2h", 0.5, 0.5, 0.2451]], "relaxed_in": "r²SCAN", "starting_structure": "a calculated one from the Alexandria database"}, "values": {"sites": {"Zr1": {"Vzz_1e21_V_per_m2": 0.39, "asymmetry": 0.0, "isotope": "91Zr", "quadrupole_coupling_size_MHz": 1.67, "highest_NQR_line_MHz": 0.501}, "Zr2": {"Vzz_1e21_V_per_m2": -0.33, "asymmetry": 0.0, "isotope": "91Zr", "quadrupole_coupling_size_MHz": 1.41, "highest_NQR_line_MHz": 0.423}, "Ni": {"Vzz_1e21_V_per_m2": -1.37, "asymmetry": 0.0, "isotope": "61Ni", "quadrupole_coupling_size_MHz": 5.38, "highest_NQR_line_MHz": 2.69}, "Zn1": {"Vzz_1e21_V_per_m2": 0.24, "asymmetry": 0.0, "Vzz_axis": "along c", "isotope": "67Zn", "quadrupole_coupling_size_MHz": 0.718, "highest_NQR_line_MHz": 0.216}, "Zn2": {"Vzz_1e21_V_per_m2": 0.12, "asymmetry": 0.0, "Vzz_axis": "along c", "isotope": "67Zn", "quadrupole_coupling_size_MHz": 0.357, "highest_NQR_line_MHz": 0.107}}}, "ground_state": {"method": "r²SCAN", "program": "our DFT code", "energy_above_hull_meV_per_atom": 50, "magnetic_order": "antiferromagnetic"}, "notes_on_the_results": {"notes": ["At Zn1, a coarser mesh of k-points changes the gradient by 7%.", "At Zn2, a coarser mesh of k-points changes the gradient by 9%.", "At Zr1, Zr2 and Ni, a coarser mesh of k-points may change the gradient by up to a quarter, or by 0.04 × 10²¹ V/m² where it is small."]}, "run_times": {"this_property": ["Our DFT code, r²SCAN single point with electric field gradients, 2 runs (16 atoms, spin-polarised): 27 s (324 k-points) and 76 s (784 k-points) on 16 vCPUs."]}}